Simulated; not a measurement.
{"molecule": "Co(NMe2)2", "what": "The cross section and rate for the ionisation of bis(dimethylamido)cobalt by electrons, with its polarisability, in the gas", "formula": "C4H12CoN2", "ligands": {"NMe2": "dimethylamido"}, "about": "Each species is calculated as one molecule in vacuum, in its lowest form found. Molecules are chosen to fill series, and some have never been made.", "series": ["The ions of M(NMe2)2, in the gas", "The ions of CoX2, in the gas"], "method": {"structure": "The lowest form found of the neutral, a quartet, from starts that the learned potential OrbMol-v2 proposed. It was relaxed in ωB97X-D3(BJ), in PySCF.", "cross_section": "The binary-encounter-Bethe (BEB) model of Kim and Rudd (Phys. Rev. A 50, 3954), a formula with no fitted constant, on the binding and kinetic energies of Hartree–Fock orbitals from PySCF 2.15.1. Those are in def2-TZVP. The level with the largest share (63%) of the orbital that ωB97X-D3(BJ)'s ion lacks is moved to ωB97M-V's vertical ionisation energy, as is any that lies above that, and the others keep Hartree–Fock's energies, which are often too deep. The rates depend strongly on those levels, so they're rougher than the peak. It's the total over all the ions that a collision gives, but leaves out excitation followed by autoionisation. Orbitals of like energies are listed together. Atoms beyond Ne have that basis uncontracted, and SBKJC core potentials, after Huo and Kim (Chem. Phys. Lett. 319, 576). Ionisation from those cores is left out.", "on_G₀W₀'s_levels": "The same sum, on ωB97X-D3(BJ)'s orbitals in that basis, with their binding energies from PySCF's G₀W₀ (density-fitted, by analytic continuation), and with no level moved. Each estimates a band of the photoelectron spectrum, without spin–orbit coupling, though beyond about 20 eV a real band often breaks up into satellites. Levels that DFT puts deeper than 40 eV only keep DFT's energies, and are marked so. A level's make-up is Löwdin's, in the free atoms' orbitals. Each spin has levels of its own, which only roughly stand for the ion's multiplets.", "dipole_and_polarisability": "ωB97M-V without its VV10 term, in PySCF, with all electrons in x2c-TZVPPall and diffuse functions. The polarisability is the electronic part alone, from the dipole in small static fields."}, "checks_against_measurements": ["On 1 measured peak cross section of a transition metal's compound, BEB on Hartree–Fock's levels is off by 0.30 Å² (2.0%), but that is too few to judge. BEB on G₀W₀'s levels is off by 9.7%.", "The rates, and the cross sections away from the peak, aren't checked.", "On 23 measured first photoelectron bands of transition metals' compounds (mostly closed shells), G₀W₀ is off by a mean of 0.25 eV (2.6%) and at most 0.7 eV, which passes the limit of 5% that was set beforehand. Their deeper levels aren't checked.", "On 16 measured polarisabilities (of hydrides, halides, three metallocenes and OsO4), ωB97M-V is off by a mean of 0.31 Å³ (3.6%), which passes the limit of 6% that was set beforehand, as do its trends. It had no case like this one, so this counts as unchecked."], "doubts": ["Some of these results are doubtful; see the notes after them."], "vertical_ionisation_energy_eV": {"ωB97M-V": 7.0, "PBE0-D3(BJ)": 6.78, "r²SCAN-D4": 6.46, "B2GP-PLYP-D3(BJ)": 7.15, "CCSD(T)": 6.98}, "Hartree–Fock_orbitals_[binding_eV,kinetic_eV,electrons]": [[8.3, 51.9, 1, "moved to the ionisation energy"], [8.6, 38.8, 1], [9.0, 40.8, 2], [11.6, 43.8, 2], [11.7, 54.8, 1], [12.7, 51.7, 1], [13.2, 73.4, 1], [13.5, 35.1, 3], [14.0, 124.8, 1], [14.2, 27.2, 4], [14.7, 186.7, 1], [15.2, 68.6, 1], [15.7, 33.5, 2], [16.1, 35.7, 1], [16.2, 67.9, 1], [16.3, 26.3, 4], [16.4, 81.5, 1], [16.6, 28.3, 1], [17.1, 40.3, 1], [17.7, 209.6, 1], [18.1, 183.5, 1], [18.7, 140.1, 1], [18.9, 222.5, 1], [19.6, 212.8, 1], [22.0, 39.8, 3], [22.6, 57.2, 1], [25.3, 36.8, 4], [31.5, 46.9, 4], [76.9, 113.9, 3], [86.6, 116.3, 3], [120.9, 60.1, 1], [129.1, 61.0, 1], [305.7, 436.0, 8], [421.8, 601.9, 4]], "BEB_cross_section_Å²": {"8 eV": 0.108, "10 eV": 0.593, "12 eV": 1.29, "15 eV": 2.81, "20 eV": 6.5, "30 eV": 12.2, "50 eV": 17.3, "70 eV": 18.5, "100 eV": 18.3, "200 eV": 15.1, "500 eV": 9.16, "1000 eV": 5.65}, "its_peak": {"eV": 79, "Å²": 18.6}, "BEB_rate_coefficient_for_Maxwellian_electrons_m³_per_s": {"kT = 2 eV": {"value": 7.6e-16, "with_the_methods'_highest_and_lowest_ionisation_energies": [7.2e-16, 9.1e-16]}, "kT = 3 eV": {"value": 4.6e-15, "with_the_methods'_highest_and_lowest_ionisation_energies": [4.5e-15, 5.1e-15]}, "kT = 5 eV": {"value": 2.6e-14, "with_the_methods'_highest_and_lowest_ionisation_energies": [2.5e-14, 2.7e-14]}, "kT = 10 eV": {"value": 1.3e-13, "with_the_methods'_highest_and_lowest_ionisation_energies": [1.3e-13, 1.3e-13]}}, "on_G₀W₀'s_levels": {"G₀W₀_levels_[binding_eV,kinetic_eV,electrons,make-up]": [[7.2, 69.9, 1, "72% N 2p"], [7.5, 39.3, 1, "76% N 2p"], [8.3, 40.8, 1, "74% N 2p, 20% H 1s"], [8.4, 72.4, 1, "52% N 2p, 29% Co 3d"], [8.9, 202.0, 1, "92% Co 3d"], [9.3, 204.1, 1, "97% Co 3d"], [9.8, 96.1, 1, "30% Co 4s, 29% Co 3d"], [10.6, 46.2, 2, "57% N 2p"], [10.8, 196.2, 1, "84% Co 3d"], [11.2, 213.9, 1, "99% Co 3d"], [12.0, 51.0, 1, "31% N 2p, 28% C 2p"], [12.2, 195.5, 2, "87% Co 3d"], [12.8, 34.4, 3, "52% C 2p, 33% H 1s"], [12.8, 40.7, 1, "50% C 2p, 35% H 1s"], [13.0, 112.0, 1, "46% Co 3d, 28% C 2p"], [13.4, 45.6, 1, "53% C 2p, 35% H 1s"], [13.5, 27.9, 3, "59% C 2p, 38% H 1s"], [14.7, 35.1, 2, "48% C 2p, 29% N 2p"], [14.8, 42.1, 1, "45% C 2p, 28% N 2p"], [14.9, 50.7, 1, "42% C 2p, 27% N 2p"], [15.0, 26.5, 3, "53% C 2p, 26% H 1s"], [15.1, 40.0, 1, "46% C 2p, 22% H 1s"], [15.4, 28.4, 2, "51% C 2p, 26% H 1s"], [15.7, 32.7, 1, "43% C 2p, 26% N 2p"], [15.8, 47.5, 1, "37% C 2p, 28% N 2p"], [19.7, 42.1, 4, "30% H 1s, 22% C 2p"], [22.5, 37.9, 4, "48% C 2s, 32% H 1s"], [26.9, 47.7, 4, "43% N 2s, 28% C 2s"], [67.2, 113.7, 3, "100% Co 3p", "DFT's"], [71.1, 115.2, 3, "100% Co 3p", "DFT's"], [105.4, 59.9, 1, "99% Co 3s", "DFT's"], [109.0, 60.4, 1, "99% Co 3s", "DFT's"], [279.8, 435.5, 8, "99% C 1s", "DFT's"], [391.2, 601.4, 4, "100% N 1s", "DFT's"]], "BEB_cross_section_Å²": {"8 eV": 0.122, "10 eV": 0.817, "12 eV": 1.77, "15 eV": 3.83, "20 eV": 8.42, "30 eV": 15.0, "50 eV": 20.5, "70 eV": 21.8, "100 eV": 21.4, "200 eV": 17.5, "500 eV": 10.7, "1000 eV": 6.61}, "its_peak": {"eV": 78, "Å²": 21.8}, "BEB_rate_coefficient_for_Maxwellian_electrons_m³_per_s": {"kT = 2 eV": 1e-15, "kT = 3 eV": 6.2e-15, "kT = 5 eV": 3.3e-14, "kT = 10 eV": 1.6e-13}, "agreement": "Its first level, at 7.24 eV, is 3% above ωB97M-V's vertical ionisation energy. Its peak is 17% above that on Hartree–Fock's levels, and its rate at kT = 3 eV is 34% above theirs."}, "in_ωB97M-V": {"dipole_moment_D": 0.0, "mean_polarisability_Å³": 16.6}, "atoms_in_ωB97X-D3(BJ)_Å": "Co 0.000 0.000 0.000; C -0.353 -1.856 -2.192; N -0.118 -1.643 -0.780; C 0.011 -2.893 -0.062; H -0.450 -0.896 -2.725; H 0.475 -2.419 -2.671; H -1.283 -2.432 -2.377; H -0.903 -3.517 -0.145; H 0.190 -2.714 1.011; H 0.855 -3.506 -0.441; C 0.351 1.858 2.191; N 0.118 1.644 0.779; C -0.009 2.893 0.060; H 0.444 0.897 2.726; H -0.477 2.423 2.669; H 1.282 2.432 2.378; H 0.904 3.518 0.146; H -0.185 2.713 -1.014; H -0.855 3.506 0.436", "notes_on_the_results": {"doubts": ["In ωB97M-V, Co(NMe2)2⁺ at the neutral's structure is a mixture of spins (⟨S²⟩ is 2.79, against 2.00 for a pure triplet), and no energy is corrected for that."]}, "run_times": ["ωB97X-D3(BJ) relaxations of a neutral species, with its vibrations, and its single points in four functionals and with spin–orbit coupling, and its ions at that structure, its Hartree–Fock orbitals and its dipole in small fields, in PySCF (19 atoms): 1,758 s on 8 vCPUs (AMD EPYC).", "ωB97X-D3(BJ) single points of a neutral and its cation, with the neutral's Hartree–Fock orbitals and G0W0 levels, in PySCF (19 atoms): 405 s on 8 vCPUs (AMD EPYC)."]}